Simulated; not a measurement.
{"formula": "FeRuAl2", "space_group": "P4/mmm", "property": "orbital make-up of the electronic states", "method": {"name": "r²SCAN, with Löwdin's projections of the states", "program": "our DFT code", "known_error": "In our tests on 61 crystals, our DFT code and VASP agreed within 0.05 eV on a centre and 1 point on a share nine times in ten, but another choice of orbitals often changes a share by 10 to 60% of itself, and typically moves a centre by 0.1 eV, or by 0.3 for an early metal's d and 0.7 for a metal's p."}, "notes": ["Our DFT code projects the states on free atoms' orbitals, made orthogonal by Löwdin's method, and our own script averages over energy, so counts and shares are approximate.", "A shell's centre is the mean energy of the middle 80% of its filled states, over all its element's atoms, and its marks are the means around their 10% and 90% points. Its count includes its share of the bonds, so a formally empty shell has one too.", "Energies are from the Fermi level, and states are counted down to −12 eV, or −17 for Al 3p. A shell may have gaps between its marks, so its centre is a mean and needn't be a level. Weight in a distant band can pull a mark far out, and the centre too.", "Densities of states are of both spins, and are converged to about 5%, except beside narrow peaks and in dips. Those at the Fermi level are averaged over about 0.1 eV, so beside a steep edge they take in its tail.", "The rest of the states lies in shells that aren't named, such as most elements' outer s, or in no orbital, as between the atoms. Most metals' empty p shells aren't projected on, so their neighbours' counts and shares take in part of that weight.", "The remaining notes are on the crystal's structure and ground state.", "r²SCAN puts the magnetic metals Cr, Fe and Co too low in energy beside many of their compounds, so one that has been made can seem unstable, most of all where that element is among its competing phases.", "r²SCAN can give a metal moments that are too large, or that the real one lacks, and can choose the wrong order."], "caution": "The crystal's structure or ground state is in some doubt; see the notes after the results.", "structure": {"cell": {"a": 4.193, "c": 2.931}, "sites": [["Fe", "1a", 0, 0, 0], ["Ru", "1c", 0.5, 0.5, 0], ["Al", "2e", 0, 0.5, 0.5]], "relaxed_in": "r²SCAN", "starting_structure": "a calculated one from the Alexandria database"}, "values": {"filled_shells": {"Fe 3d": {"electrons_per_atom": 6.9, "centre_eV": -2.31, "lower_mark_eV": -4.3, "upper_mark_eV": -0.5}, "Ru 4d": {"electrons_per_atom": 7.7, "centre_eV": -2.48, "lower_mark_eV": -5.1, "upper_mark_eV": -0.7}, "Al 3p": {"electrons_per_atom": 2.2, "centre_eV": -4.05, "lower_mark_eV": -7.6, "upper_mark_eV": -1.2}}, "states_at_the_fermi_level_per_eV_per_atom": 0.46, "mean_states_per_eV_per_atom_in_ranges_from_the_fermi_level": {"−1.5 to 0 eV": 0.87, "−0.3 to 0 eV": 0.6, "0 to 0.3 eV": 0.5, "0 to 1.5 eV": 0.47}, "shares_at_the_fermi_level_percent": {"Fe 3d": 57, "Ru 4d": 23, "Al 3p": 11, "the rest": 9}, "states_at_the_fermi_level_per_eV_per_atom_of_its_element": {"Fe 3d": 1.06, "Ru 4d": 0.42, "Al 3p": 0.11}}, "ground_state": {"method": "r²SCAN", "program": "our DFT code", "energy_above_hull_meV_per_atom": 109, "magnetic_order": "antiferromagnetic"}, "notes_on_the_results": {"notes": ["Within 1.5 eV of the Fermi level the density of states, per eV and atom and averaged over about 0.1 eV, is highest (1.16) at −1.10 eV. Within 1.5 eV of the Fermi level it is lowest (0.29) at +1.20 eV.", "The remaining notes are on the crystal's structure and ground state.", "In its magnetic order, a distortion strains the crystal by up to 0.3%, which is averaged out in the structure that is given."]}, "run_times": {"this_property": ["Our DFT code, r²SCAN single point with density of states (8 atoms, 540 k-points, 2,816-point k-mesh for the density of states, spin-polarised): 76 s on 16 vCPUs (AMD EPYC)."]}}